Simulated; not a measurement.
{"material": "amorphous SiO₂/largely crystalline HfO₂ with an oxide layer of 50% Be and 50% Ce", "family": "dipole layers between amorphous silica and largely crystalline hafnia", "design": {"dopant": "Be", "codopant": "Ce", "share": 50}, "added_cations_1e14_per_cm2": {"Be": 3.63, "Ce": 3.63}, "method": "Learned potentials made this structure. NEP89 quenched the two films, and PET-MAD relaxed them, and then, with every mass set to 25 u, melted the middle of the stack at 5000 K, held it at 3200 K for 4.5 ps, cooled it to 1400 K in 9 ps and then to 100 K, and relaxed it. r²SCAN at 500 eV (PAW, Γ point, dipole correction) then relaxed it for up to 12 steps, towards 0.12 eV/Å. Atoms tagged 0 stayed where the potentials put them, and those tagged 2 moved as one body. The undoped stacks' and crystalline oxides' values were calculated beforehand in the DFT code, with the same PAW files. A threshold shift is the vacuum step of a blank, which is the same stack with a layer of HfO₂, less this stack's.", "check_against_measurements": "This method missed its check: for six elements, differences between mean shifts were 0.32 V off, where 0.25 was allowed and predicting no change gives 0.44. That supports a large change's direction, and not its size. The other quantities are unchecked. No measured shift was compared for Be. No measured shift was compared for Ce.", "limits": "There is no silicon channel, gate metal or fixed charge, and the layer was put at the interface by hand. The potentials have no explicit long-range electrostatics. PET-MAD's energies favour large dipoles more than r²SCAN's do, so it probably exaggerates differences between layers. The slab's free faces can set its gap. The melt's height is fixed by an assumed volume for each oxide, which the added thickness mostly repeats.", "note": "This is one small glass. Its step scatters from glass to glass by 0.6 to 1.2 V, depending on the layer, so only the mean of many is a prediction. A state's shares are as the DFT code divides it among the atoms, and another division would give other shares.", "zero_of_the_shifts": "The blank only adds HfO₂ to HfO₂, which should shift nothing, yet its vacuum step lies 0.26 ± 0.05 V from that of the stack with no layer, for an unknown cause. So the zero of these shifts is unsure by about that much, and those from the blank were mostly more negative than the measured ones.", "threshold_shift_of_all_cells_V": {"mean": -0.338, "standard_error": 0.061, "cells": 125, "mean_from_the_stack_with_no_layer": -0.088}, "r2SCAN": {"vacuum_step_hafnia_less_silica_eV": -0.464, "slab_gap_eV": 0.984, "highest_filled_state_shares": {"O": 0.95, "Si": 0.0, "Hf": 0.05, "Ce": 0.0, "Be": 0.0}, "lowest_empty_state_shares": {"O": 0.05, "Si": 0.0, "Hf": 0.0, "Ce": 0.95, "Be": 0.0}, "threshold_shift_V": -1.216, "largest_force_left_eV_per_angstrom": 0.098, "dopants": {"Be": {"effective_coordination_number": 3.42, "oxygen_bond_angstrom": 1.614, "share_of_its_oxygens_on_Si": 0.57, "share_of_its_oxygens_on_Hf": 0.5}, "Ce": {"effective_coordination_number": 4.85, "oxygen_bond_angstrom": 2.23, "share_of_its_oxygens_on_Si": 0.37, "share_of_its_oxygens_on_Hf": 0.63}}, "Si_O_Si_bridges": 41, "oxygens_on_one_Si": 14, "O_O_bonds": 0}, "structure_from_the_learned_potentials": {"cell_angstrom": [10.5, 10.5, 29.0], "elements": "O O Si O O Si O Si Si O O O Si O O O O O O O O O O Si O O O O O Si Si O Si Si O O O O Si O O O O Si Si O Si Si Si O O Si Si O Si O O O Si O O O Si O Si O O Si O O O Si O O Hf O O O Hf O Hf O O O O O O Hf O O Hf O O O O O Hf O Hf O Hf O Hf O Hf Hf O Hf Hf Hf O Hf O O Hf O O Hf O Hf O Hf O O O O O O O O Hf Hf O Hf O O O O Hf O Hf O O O O Ce Be O O Ce Be O O Ce Be O O O O O Be O O Ce", "tags": "10111001000001111011110001100110010111100010001010000010110100100001101012122121121112211211112112221122221222212121212211221221111211122221121211111111111111111111", "positions_angstrom": [[6.721, 8.074, 14.146], [4.267, 9.809, 8.946], [1.908, 9.798, 12.16], [6.018, 5.846, 18.428], [9.262, 8.968, 13.82], [1.011, 0.326, 6.899], [6.202, 9.382, 7.025], [9.331, 9.967, 12.556], [4.406, 6.244, 7.367], [1.91, 1.123, 5.797], [3.037, 5.492, 7.758], [6.726, 3.792, 5.338], [10.164, 8.204, 6.786], [0.922, 6.396, 10.324], [8.761, 0.847, 13.091], [2.513, 10.42, 10.798], [9.243, 3.522, 11.458], [7.624, 4.59, 7.756], [2.6, 8.095, 9.615], [6.639, 7.811, 11.524], [0.666, 2.055, 13.84], [0.379, 10.17, 12.15], [8.337, 10.475, 8.016], [10.288, 6.881, 9.327], [7.386, 8.302, 9.064], [2.093, 3.958, 9.56], [8.537, 9.505, 11.23], [5.408, 3.419, 7.619], [9.9, 5.67, 8.321], [2.247, 7.108, 10.83], [5.879, 8.511, 12.86], [10.489, 1.35, 7.604], [3.357, 1.663, 6.324], [2.94, 4.205, 10.94], [8.288, 2.269, 6.684], [2.162, 3.618, 12.219], [4.488, 3.821, 10.888], [4.503, 1.602, 14.394], [7.919, 8.169, 10.574], [9.252, 4.658, 5.834], [2.946, 2.609, 7.605], [0.332, 9.541, 6.173], [7.818, 5.158, 12.818], [2.288, 4.052, 7.933], [7.985, 3.82, 6.366], [8.599, 2.178, 9.32], [7.986, 2.925, 10.64], [4.647, 9.438, 7.405], [2.739, 9.694, 9.379], [0.233, 6.815, 6.151], [1.908, 10.267, 8.123], [6.268, 4.406, 8.609], [8.918, 1.454, 7.922], [4.84, 5.424, 6.001], [1.316, 3.489, 13.622], [10.433, 8.205, 8.4], [3.187, 5.872, 11.21], [6.937, 4.117, 10.059], [7.622, 9.087, 7.679], [9.073, 7.062, 10.42], [4.16, 0.255, 6.552], [5.475, 5.844, 8.576], [9.631, 9.451, 15.337], [4.175, 7.852, 7.158], [10.364, 5.351, 6.789], [8.543, 8.26, 6.626], [1.026, 4.237, 6.932], [9.087, 4.161, 12.99], [4.793, 1.927, 17.654], [4.233, 2.712, 5.408], [5.577, 10.119, 12.937], [5.255, 3.833, 6.023], [4.82, 3.79, 19.738], [6.708, 0.696, 23.602], [9.056, 2.894, 19.621], [6.711, 4.195, 23.612], [1.456, 0.694, 23.603], [5.381, 0.541, 20.039], [2.752, 9.436, 23.234], [2.95, 7.208, 19.773], [9.391, 8.599, 18.399], [9.478, 2.444, 21.843], [0.095, 4.619, 13.462], [2.328, 2.916, 18.53], [6.949, 2.267, 11.706], [9.149, 7.696, 23.655], [6.756, 5.942, 21.65], [3.618, 2.376, 15.995], [9.805, 2.339, 17.789], [6.752, 9.445, 21.645], [6.177, 3.8, 18.05], [7.345, 2.144, 18.781], [8.271, 10.198, 18.615], [2.559, 0.453, 19.522], [6.757, 2.452, 21.648], [7.952, 7.563, 19.268], [8.068, 1.408, 17.003], [1.504, 5.94, 21.65], [2.754, 2.439, 23.236], [6.708, 7.697, 23.604], [6.597, 9.458, 19.569], [0.141, 4.203, 19.988], [8.004, 9.442, 23.229], [4.224, 9.438, 21.843], [0.09, 0.693, 22.129], [8.005, 2.442, 23.233], [2.719, 7.57, 14.813], [8.005, 5.942, 23.235], [2.753, 5.937, 23.238], [0.09, 7.692, 22.13], [3.898, 7.69, 23.66], [6.204, 8.932, 15.863], [3.902, 4.188, 23.662], [8.668, 8.653, 16.423], [5.338, 7.69, 22.133], [5.404, 7.906, 20.069], [4.227, 5.94, 21.85], [1.031, 1.297, 18.34], [1.456, 7.689, 23.605], [0.093, 4.193, 22.133], [6.924, 0.338, 15.637], [1.959, 8.959, 19.555], [9.149, 0.69, 23.654], [9.476, 9.444, 21.837], [0.623, 9.762, 18.149], [3.897, 0.684, 23.656], [1.507, 2.449, 21.649], [2.841, 9.944, 13.466], [7.924, 4.571, 19.194], [3.044, 5.828, 17.664], [4.548, 7.266, 18.318], [5.344, 4.192, 22.137], [2.267, 0.906, 16.511], [3.995, 1.949, 19.438], [5.774, 8.995, 17.833], [4.229, 2.442, 21.849], [1.503, 9.44, 21.646], [9.152, 4.191, 23.656], [5.338, 0.69, 22.13], [0.243, 7.854, 19.84], [2.502, 9.374, 15.998], [1.46, 4.192, 23.611], [7.15, 2.985, 16.365], [9.477, 5.942, 21.846], [4.671, 4.096, 16.454], [3.778, 5.73, 15.371], [7.336, 6.053, 19.317], [4.51, 7.638, 12.83], [4.433, 9.697, 15.327], [5.776, 5.309, 12.022], [9.711, 1.68, 14.162], [0.626, 8.973, 15.582], [5.042, 4.728, 13.718], [6.726, 1.785, 13.797], [3.148, 8.088, 13.433], [2.366, 3.772, 14.896], [5.088, 7.138, 16.257], [9.537, 0.6, 15.566], [8.67, 3.001, 14.086], [2.028, 8.1, 12.128], [4.333, 0.036, 13.943], [3.033, 8.704, 17.749], [10.379, 1.164, 20.002], [2.14, 5.137, 19.44]]}, "structure_after_r2SCAN": {"cell_angstrom": [10.5, 10.5, 29.0], "elements": "O O Si O O Si O Si Si O O O Si O O O O O O O O O O Si O O O O O Si Si O Si Si O O O O Si O O O O Si Si O Si Si Si O O Si Si O Si O O O Si O O O Si O Si O O Si O O O Si O O Hf O O O Hf O Hf O O O O O O Hf O O Hf O O O O O Hf O Hf O Hf O Hf O Hf Hf O Hf Hf Hf O Hf O O Hf O O Hf O Hf O Hf O O O O O O O O Hf Hf O Hf O O O O Hf O Hf O O O O Ce Be O O Ce Be O O Ce Be O O O O O Be O O Ce", "tags": "10111001000001111011110001100110010111100010001010000010110100100001101012122121121112211211112112221122221222212121212211221221111211122221121211111111111111111111", "positions_angstrom": [[6.637, 7.878, 14.045], [4.267, 9.809, 8.946], [1.893, 9.778, 12.141], [5.967, 5.641, 18.284], [9.149, 8.906, 13.68], [1.011, 0.326, 6.899], [6.202, 9.382, 7.025], [9.303, 9.962, 12.475], [4.406, 6.244, 7.367], [1.91, 1.123, 5.797], [3.037, 5.492, 7.758], [6.726, 3.792, 5.338], [10.164, 8.204, 6.786], [0.93, 6.383, 10.3], [8.746, 0.839, 13.016], [2.5, 10.409, 10.784], [9.238, 3.499, 11.449], [7.624, 4.59, 7.756], [2.61, 8.083, 9.587], [6.666, 7.784, 11.472], [0.649, 1.978, 13.736], [0.364, 10.134, 12.122], [8.337, 10.475, 8.016], [10.288, 6.881, 9.327], [7.386, 8.302, 9.064], [2.07, 3.949, 9.549], [8.543, 9.541, 11.12], [5.408, 3.419, 7.619], [9.9, 5.67, 8.321], [2.256, 7.092, 10.798], [5.862, 8.463, 12.776], [10.489, 1.35, 7.604], [3.357, 1.663, 6.324], [2.939, 4.19, 10.91], [8.288, 2.269, 6.684], [2.176, 3.59, 12.191], [4.492, 3.825, 10.806], [4.508, 1.506, 14.378], [7.939, 8.17, 10.55], [9.252, 4.658, 5.834], [2.946, 2.609, 7.605], [0.332, 9.541, 6.173], [7.801, 5.1, 12.822], [2.288, 4.052, 7.933], [7.985, 3.82, 6.366], [8.599, 2.178, 9.32], [7.972, 2.905, 10.644], [4.647, 9.438, 7.405], [2.74, 9.686, 9.37], [0.233, 6.815, 6.151], [1.908, 10.267, 8.123], [6.268, 4.406, 8.609], [8.918, 1.454, 7.922], [4.84, 5.424, 6.001], [1.296, 3.416, 13.564], [10.433, 8.205, 8.4], [3.181, 5.848, 11.184], [6.941, 4.113, 10.056], [7.622, 9.087, 7.679], [9.085, 7.055, 10.426], [4.16, 0.255, 6.552], [5.475, 5.844, 8.576], [9.612, 9.333, 15.191], [4.175, 7.852, 7.158], [10.364, 5.351, 6.789], [8.543, 8.26, 6.626], [1.026, 4.237, 6.932], [9.08, 4.116, 12.983], [4.752, 1.743, 17.558], [4.233, 2.712, 5.408], [5.609, 10.068, 12.901], [5.255, 3.833, 6.023], [4.811, 3.583, 19.615], [6.68, 0.477, 23.459], [8.995, 2.69, 19.512], [6.683, 3.976, 23.469], [1.429, 0.475, 23.46], [5.336, 0.334, 19.895], [2.725, 9.217, 23.091], [2.925, 7.018, 19.657], [9.359, 8.407, 18.252], [9.45, 2.225, 21.7], [0.094, 4.566, 13.446], [2.305, 2.735, 18.385], [6.936, 2.254, 11.708], [9.122, 7.477, 23.512], [6.728, 5.723, 21.508], [3.559, 2.244, 15.962], [9.753, 2.15, 17.675], [6.725, 9.227, 21.502], [6.123, 3.606, 17.929], [7.296, 1.946, 18.651], [8.229, 10.0, 18.475], [2.509, 0.263, 19.387], [6.729, 2.233, 21.506], [7.926, 7.34, 19.07], [8.047, 1.184, 16.924], [1.477, 5.721, 21.508], [2.727, 2.221, 23.093], [6.681, 7.478, 23.461], [6.557, 9.268, 19.443], [0.107, 3.997, 19.837], [7.976, 9.223, 23.086], [4.197, 9.219, 21.7], [0.063, 0.475, 21.986], [7.978, 2.223, 23.09], [2.737, 7.466, 14.688], [7.977, 5.724, 23.093], [2.726, 5.719, 23.095], [0.062, 7.474, 21.987], [3.87, 7.471, 23.518], [6.185, 8.743, 15.775], [3.875, 3.969, 23.52], [8.676, 8.505, 16.273], [5.311, 7.471, 21.99], [5.397, 7.694, 19.928], [4.2, 5.721, 21.707], [0.984, 1.111, 18.212], [1.429, 7.471, 23.463], [0.066, 3.974, 21.99], [6.937, 0.139, 15.504], [1.919, 8.772, 19.414], [9.122, 0.471, 23.511], [9.448, 9.225, 21.694], [0.591, 9.571, 17.978], [3.87, 0.466, 23.513], [1.48, 2.231, 21.506], [2.852, 9.901, 13.427], [7.893, 4.368, 19.034], [2.97, 5.652, 17.535], [4.524, 7.09, 18.203], [5.316, 3.973, 21.994], [2.226, 0.748, 16.401], [3.947, 1.751, 19.345], [5.71, 8.823, 17.721], [4.202, 2.224, 21.706], [1.475, 9.222, 21.504], [9.125, 3.972, 23.513], [5.311, 0.471, 21.988], [0.223, 7.648, 19.678], [2.481, 9.241, 15.881], [1.432, 3.974, 23.468], [7.075, 2.711, 16.19], [9.45, 5.724, 21.704], [4.646, 3.94, 16.367], [3.706, 5.588, 15.299], [7.304, 5.851, 19.134], [4.473, 7.64, 12.637], [4.439, 9.56, 15.253], [5.775, 5.305, 11.972], [9.699, 1.617, 14.1], [0.624, 8.878, 15.34], [4.974, 4.685, 13.618], [6.729, 1.742, 13.843], [3.151, 8.035, 13.338], [2.324, 3.656, 14.854], [5.07, 6.971, 16.15], [9.526, 0.478, 15.458], [8.687, 2.954, 14.08], [1.997, 8.082, 12.085], [4.362, -0.044, 13.914], [2.99, 8.503, 17.616], [10.328, 0.942, 19.858], [2.079, 4.966, 19.319]]}, "run_times": ["melt and quench of 2 cells with the learned potential PET-MAD, 64 runs (164 atoms): 2,115 to 5,025 s each on 4 vCPUs (AMD EPYC, Intel Xeon).", "r²SCAN relaxation, 128 runs (164 atoms): 393 to 2,494 s each on 16 vCPUs (AMD EPYC, Intel Xeon).", "HSE06 single point, 4 runs (164 atoms): 397 to 763 s each on 16 vCPUs (AMD EPYC)."]}